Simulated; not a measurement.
{"formula": "Mg2AgIn", "space_group": "Pmm2", "property": "relaxed structure and formation energy", "method": {"name": "r²SCAN", "program": "dft", "known_error": "On alloys and other crystals with few anions or none in our tests, it missed measured formation enthalpies by 0.05 eV per atom and volumes by 1.5% on average. Its competing phases and elements may have used any of our builds. Put on one zero, their energies agreed within 0.13 meV per atom in nine of ten, but about one magnetic run in fifty ended in another state."}, "notes": ["A learned potential took the relaxation's first steps, and DFT finished it. No distortion of lower symmetry was looked for, except any that an order of spins or orbitals brings, so the crystal may be unstable against one.", "The hull is built from a list of measured and predicted phases of these elements, in the same method. Most of those were relaxed by a learned potential and then loosely by DFT, which in a few left the potential's cell as it was.", "In our tests the cohesive energies of 22 transition metals missed by 0.4 eV per atom on average, and a compound carries its elements' errors in proportion.", "The states at the Fermi level are averaged over about 0.1 eV.", "A label such as Mg1 counts that element's sites, in the structure's order.", "The formation energy is relative to hcp Mg, fcc Ag and tetragonal In."], "values": {"formation_energy_eV_per_atom": -0.147, "energy_above_hull_meV_per_atom": 27, "cohesive_energy_eV_per_atom": 2.32, "band_gap_eV": 0.0, "states_at_fermi_level_per_eV_per_atom": 0.27, "unenhanced_sommerfeld_coefficient_mJ_per_K2_per_mol_of_atoms": 0.64, "density_g_per_cm3": 5.58, "volume_Å3_per_atom": 20.17, "magnetic_order": "none", "dimensions_of_bonding": 3, "is_polar": true, "nearest_neighbours_Å": {"Mg–Ag": 2.98, "Mg–In": 2.99}, "neighbours": {"Mg1": "4 In at 3.00 Å, 4 Ag (2 at 3.04 and 2 at 3.06 Å) and 4 Mg (2 at 3.08 and 2 at 3.21 Å) [anticuboctahedron]", "Mg2": "4 Ag at 2.98 Å, 4 In (2 at 2.99 and 2 at 3.11 Å) and 4 Mg (2 at 3.08 and 2 at 3.21 Å) [anticuboctahedron]", "Ag": "8 Mg (4 at 2.98, 2 at 3.04 and 2 at 3.06 Å), 2 In at 3.04 Å and 2 Ag at 3.21 Å [anticuboctahedron]", "In": "8 Mg (2 at 2.99, 4 at 3.00 and 2 at 3.11 Å), 2 Ag at 3.04 Å and 2 In at 3.21 Å [anticuboctahedron]"}, "lowest_mixture_of_other_formulas": [{"formula": "MgIn", "space_group": "P4/mmm", "share_of_atoms": 0.5, "formation_energy_eV_per_atom": -0.136, "structure_is_from": "the Materials Project"}, {"formula": "MgAg", "space_group": "Pm-3m", "share_of_atoms": 0.5, "formation_energy_eV_per_atom": -0.212, "structure_is_by_analogy": true}], "energy_above_that_mixture_meV_per_atom": 27}, "structure": {"cell": {"a": 3.213, "b": 4.842, "c": 5.187}, "sites": [["Mg", "1a", 0, 0, 0], ["Mg", "1b", 0, 0.5, 0.3658], ["Ag", "1c", 0.5, 0, 0.4973], ["In", "1d", 0.5, 0.5, 0.8529]], "relaxed_in": "r²SCAN", "before_relaxation": {"source": "a calculated one from the Alexandria database", "space_group": "Pmm2", "cell": {"a": 3.291, "b": 4.944, "c": 5.104}, "sites": [["Mg", "1a", 0, 0, 0], ["Mg", "1b", 0, 0.5, 0.3846], ["Ag", "1c", 0.5, 0, 0.4992], ["In", "1d", 0.5, 0.5, 0.8767]]}}, "notes_on_the_results": {"notes": ["Another structure of this formula, one from Alexandria in space group P4/mmm, lies 10 meV per atom below the crystal. That structure has a formation energy of −0.157 eV per atom and 20.2 Å³ per atom, and is listed with 4 atoms in its primitive cell. On its own mesh of k-points, that structure's gap is zero in r²SCAN.", "No moments survive from a start with parallel spins."]}, "run_times": {"relaxation_and_ground_state": ["The learned potential PET-MAD, first guess at the structure, which DFT may not use (4 atoms): 9 s on 4 vCPUs (AMD EPYC).", "r²SCAN single point, 3 runs (4 atoms): from 6 s (400 k-points, light settings) to 9 s (400 k-points, spin-polarised, light settings) on 4 vCPUs (AMD EPYC), summing to 23 s.", "r²SCAN relaxation (4 atoms, 480 k-points, 7 steps): 18 s on 4 vCPUs (AMD EPYC).", "r²SCAN relaxation (4 atoms, 2,700 k-points, 7 steps): 21 s on 16 vCPUs (AMD EPYC).", "r²SCAN single point with band energies (4 atoms, 540 k-points, bands at 435 k-points): 20 s on 4 vCPUs (AMD EPYC).", "Together these used 10 vCPU-minutes."]}}